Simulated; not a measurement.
{"formula": "Sc5Zn3", "space_group": "P4/mmm", "property": "Bader charges", "method": {"name": "r²SCAN, with Bader's analysis of the density", "program": "our DFT code", "known_error": "In our tests on over 100 crystals, our DFT code's and VASP's mean charges of an element differed by 0.01 e in the median, and by about 0.3 e at most, in perchlorates, where our DFT code's match a calculation with all the electrons."}, "notes": ["Sites are numbered by element in the order of the structure's list, and are given only where an element's atoms differ by 0.05 e or more.", "A Bader charge is not an oxidation state: in a salt it's usually smaller, and in an alloy it also counts how the atoms share the space.", "Our own script averages the atoms' charges, and gives any maximum of the density on a bond between two like atoms of a non-metal or metalloid to those atoms.", "Electrons between the atoms, as in an electride, count as an atom's unless the density has a maximum there.", "The remaining notes are on the crystal's structure and ground state.", "r²SCAN can give a metal moments that are too large, or that the real one lacks, and can choose the wrong order."], "caution": "Some of these results are doubtful; see the notes after them.", "structure": {"cell": {"a": 3.335, "c": 14.536}, "sites": [["Sc", "1a", 0, 0, 0], ["Sc", "2g", 0, 0, 0.2301], ["Sc", "2h", 0.5, 0.5, 0.3839], ["Zn", "1b", 0, 0, 0.5], ["Zn", "2h", 0.5, 0.5, 0.1163]], "relaxed_in": "r²SCAN", "starting_structure": "a calculated one from the Alexandria database"}, "values": {"mean_charges_e": {"Sc": null, "Zn": -1.64}, "charges_of_unlike_sites_e": {"Zn1": -1.7, "Zn2": -1.61}, "mean_basin_volumes_Å3": {"Sc": 15.3, "Zn": 26.8}, "electrons_outside_the_atoms_per_formula_unit": null}, "ground_state": {"method": "r²SCAN", "program": "our DFT code", "energy_above_hull_meV_per_atom": 35, "magnetic_order": "antiferromagnetic"}, "notes_on_the_results": {"notes": ["The density has maxima away from the nuclei, whose 0.60 electrons per formula unit belong to no atom.", "Some are so faint that a small change of the density could remove them. Sc has +1.11 e with them and about +0.98 without, so its charge is not settled.", "The basins leave out 3% of the cell, where the density is under 0.001 electrons per bohr³ or belongs to no atom."]}, "run_times": {"this_property": ["Our DFT code, r²SCAN single point with Bader charges (16 atoms, 288 k-points, spin-polarised): 40 s on 16 vCPUs (AMD EPYC)."]}}